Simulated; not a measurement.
{"formula": "Sr2CrMoO6", "space_group": "C2/m", "property": "surface energy and band edges", "of": {"face": "(0 0 1)", "termination": "half a plane of Cr, with O at 1.00 Å beneath it as cut"}, "method": {"name": "r²SCAN+U (U = 1 eV on Cr and 2.7 eV on Mo) on a slab", "program": "dft", "known_error": "Magnets with a gap are untested, and on ten faces of other crystals ionisation energies were on average 0.8 eV too low in r²SCAN and 0.4 eV off in HSE06, and up to 1.7 and 1.1 too low. No slab in those tests had a U."}, "notes": ["Those differ slightly, which adds to the error of any difference between the runs, and can by itself fail a check.", "The slab was started in the crystal's magnetic order, and no other was tried at the face.", "The moments are sizes, for each element's outermost atoms, however deep those lie. Each is within a sphere whose radius is about 0.4 of its atom's shortest bond, so a change in that bond at the face changes the value by that alone.", "The cut leaves half of one plane on each side, and a face that ends in a whole plane can have very different values.", "The cut breaks 22.6 Sr–O (2.62 to 2.86 Å) and 11.3 Cr–O (1.96 to 1.97 Å) bonds per nm², for the two new faces together.", "The slab is bare and stoichiometric. A learned potential (PET-OMat) chose its cut and starting positions, from which r²SCAN+U relaxed it, with its middle held. A reconstruction may have been missed.", "The remaining notes are on the crystal's structure and ground state.", "The gap in r²SCAN+U may be too narrow, but a U on Mo or W can also open a gap in a crystal that is really a metal.", "r²SCAN+U can choose the wrong magnetic order, or give one to a crystal that really has none.", "With a U, an order of the d orbitals can distort a crystal far more than it really does."], "caution": "Some of these results are doubtful; see the notes after them.", "values": {"surface_energy_J_per_m2": 1.5, "ionisation_energy_eV": 3.08, "electron_affinity_eV": 2.3, "gap_at_face_eV": 0.78, "tensile_surface_stress_averaged_over_directions_N_per_m": -1.5, "outer_atoms_move_out_from_slab_middle_A": {"Cr": -0.39}, "moment_within_spheres_of_topmost_atoms_μB": {"Cr": 2.05, "Mo": 0.43}, "their_moment_within_spheres_in_the_crystal_μB": {"Cr": 2.31, "Mo": 0.51}}, "structure": {"cell": {"a": 9.513, "b": 5.594, "c": 5.608, "beta": 126.12}, "sites": [["Sr", "4i", 0.2501, 0, 0.7479], ["Cr", "2a", 0, 0, 0], ["Mo", "2d", 0, 0.5, 0.5], ["O", "4i", 0.2541, 0, 0.2198], ["O", "8j", 0.0184, 0.2486, 0.2666]], "relaxed_in": "r²SCAN+U (U = 1 eV on Cr and 2.7 eV on Mo)", "starting_structure": "a calculated one from the Open Quantum Materials Database", "slab": {"atoms": 100, "thickness_A": 22.7, "surface_cell": {"a": 5.59, "b": 9.51, "gamma": 90.0}}}, "ground_state": {"method": "r²SCAN+U", "program": "dft", "energy_above_hull_meV_per_atom": 0, "magnetic_order": "antiferromagnetic"}, "notes_on_the_results": {"notes": ["A calculation of the band edges in HSE06 failed.", "In the slab's middle, the orbitals that have a U started from the crystal's own filling. Near its faces they went on from a thinner slab's, which had started from that too. The free atoms were slightly shaken. Some or all of the outer Cr and Mo ions ended in another filling than the crystal's. The outer ions' other fillings weren't searched, and one may lie lower.", "The remaining notes are on the crystal's structure and ground state.", "The crystal's relaxation began in space group Fm-3m with 10 atoms in the primitive cell, and didn't keep that symmetry."]}, "run_times": {"this_property": ["The learned potential PET-OMat, first guess at the structure, which DFT may not use (20 atoms): 8 s on 4 vCPUs (Intel Xeon).", "The learned potential PET-OMat, screening and relaxations of candidate slabs, 4 runs: from 1.9 min (at most 96 atoms, 1 face) to 13 min (at most 200 atoms, 3 faces) on 16 vCPUs (AMD EPYC), summing to 21 min.", "r²SCAN+U relaxation in a fixed cell, 12 runs (spin-polarised): from 81 s (20 atoms, 144 k-points, 5 steps) to 15 min (100 atoms, 12 k-points, cell with vacuum, 9 steps) on 16 vCPUs (AMD EPYC), summing to 72 min.", "r²SCAN+U relaxation in a fixed cell (100 atoms, 28 k-points, spin-polarised, cell with vacuum, 8 steps): 15 min on 32 vCPUs (AMD EPYC).", "r²SCAN+U single point, 20 runs (spin-polarised): from 15 s (20 atoms, 144 k-points) to 23 min (100 atoms, 18 k-points, cell with vacuum) on 16 vCPUs (AMD EPYC), summing to 96 min.", "r²SCAN+U single point, 2 runs (100 atoms, 60 k-points, spin-polarised, cell with vacuum): 16 to 20 min each on 32 vCPUs (AMD EPYC).", "r²SCAN+U single point with band energies, 4 runs (spin-polarised): from 11 s (20 atoms, 80 k-points, bands at 1 k-point) to 12 min (100 atoms, 18 k-points, bands at 22 k-points, cell with vacuum) on 16 vCPUs (AMD EPYC), summing to 31 min.", "r²SCAN+U single point with band energies (20 atoms, 36 k-points, bands at 1 k-point, spin-polarised): 19 s on 4 vCPUs (AMD EPYC).", "HSE06 single point with band energies (20 atoms, 36 k-points, bands at 2 k-points, spin-polarised): 58 s on 16 vCPUs (AMD EPYC).", "PBEsol+U single point, 2 runs (20 atoms, 12 k-points, spin-polarised): 9 s each on 4 vCPUs (AMD EPYC).", "PBEsol+U search for the lowest filling of the orbitals (20 atoms, 12 k-points, spin-polarised, light settings): 34 s on 4 vCPUs (AMD EPYC).", "HSE06 single point with band energies (20 atoms, 36 k-points, bands at 2 k-points, spin-polarised): 3.8 min on 16 vCPUs (AMD EPYC).", "HSE06 single point, unfinished (80 atoms, 6 k-points, spin-polarised, cell with vacuum): 5.0 h on 32 vCPUs (AMD EPYC).", "HSE06 single point, unfinished, 2 runs (60 atoms, spin-polarised, cell with vacuum): 7.1 h (12 k-points) and 20 h (6 k-points) on 16 vCPUs (AMD EPYC).", "r²SCAN+U relaxation in a fixed cell (20 atoms, 900 k-points, spin-polarised, 4 steps): 57 min on 16 vCPUs (AMD EPYC).", "HSE06 single point (60 atoms, 6 k-points, spin-polarised, cell with vacuum): 74 min on 16 vCPUs (AMD EPYC).", "Together these used 715 vCPU-hours.", "These runs were for 6 cuts of its faces together."]}}